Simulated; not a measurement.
{"formula": "Tl3IF2", "space_group": "P2_1/m", "property": "Bader charges", "method": {"name": "r²SCAN+rVV10, with Bader's analysis of the density", "program": "our DFT code", "known_error": "In our tests on over 100 crystals, our DFT code's and VASP's mean charges of an element differed by 0.01 e in the median, and by about 0.3 e at most, in perchlorates, where our DFT code's match a calculation with all the electrons."}, "notes": ["Sites are numbered by element in the order of the structure's list, and are given only where an element's atoms differ by 0.05 e or more.", "A Bader charge is not an oxidation state: in a salt it's usually smaller, and in an alloy it also counts how the atoms share the space.", "Our own script averages the atoms' charges, and gives any maximum of the density on a bond between two like atoms of a non-metal or metalloid to those atoms.", "The values leave out spin–orbit coupling.", "The remaining notes are on the crystal's structure and ground state.", "Without spin–orbit coupling, the gap in r²SCAN+rVV10 of a halide of Tl or Pb is typically about 10% too narrow.", "With spin–orbit coupling a gap in r²SCAN+rVV10 is usually too narrow, so it needn't be nearer the real one than the gap without."], "structure": {"cell": {"a": 7.184, "b": 6.254, "c": 7.36, "beta": 99.54}, "sites": [["Tl", "2e", 0.1245, 0.25, 0.2902], ["Tl", "2e", 0.621, 0.25, 0.9534], ["Tl", "2e", 0.674, 0.25, 0.4397], ["I", "2e", 0.1254, 0.25, 0.8253], ["F", "4f", 0.4033, 0.0025, 0.3033]], "relaxed_in": "r²SCAN+rVV10", "starting_structure": "a calculated one from the Alexandria database"}, "values": {"mean_charges_e": {"Tl": 0.73, "I": -0.62, "F": -0.79}, "charges_of_unlike_sites_e": {"Tl1": 0.69, "Tl2": 0.73, "Tl3": 0.78}, "mean_basin_volumes_Å3": {"Tl": 29.2, "I": 46.2, "F": 14.6}}, "ground_state": {"method": "r²SCAN+rVV10", "program": "our DFT code", "energy_above_hull_meV_per_atom": 6, "magnetic_order": "none"}, "run_times": {"this_property": ["Our DFT code, r²SCAN+rVV10 single point with Bader charges (12 atoms, 120 k-points): 11 s on 16 vCPUs (AMD EPYC)."]}}